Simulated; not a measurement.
{"formula": "Na3B5O8S", "space_group": "P2_1/c", "property": "electric field gradients and quadrupole couplings", "method": {"name": "r²SCAN", "program": "dft", "known_error": "In our tests on 74 crystals, 83 quadrupole couplings of various elements lay typically 10% from the measured ones, and within 25% four times in five, though small ones can be far off."}, "notes": ["The gradients are for atoms at rest. Vzz is the tensor's principal value of largest size. A coupling is the size of eQVzz/h, for the isotope's tabulated quadrupole moment Q (Stone, IAEA, INDC(NDS)-0833, 2021). A site's number counts its element's sites in the structure's order.", "The remaining notes are on the crystal's structure and ground state.", "The gap in r²SCAN is typically 20 to 30% too narrow, by our tests."], "caution": "Some of these results are doubtful; see the notes after them.", "values": {"sites": {"Na1": {"Vzz_1e21_V_per_m2": 1.13, "asymmetry": 0.73, "isotope": "23Na", "quadrupole_coupling_size_MHz": 2.85, "highest_NQR_line_MHz": 1.54}, "Na2": {"Vzz_1e21_V_per_m2": -0.81, "asymmetry": 0.96, "isotope": "23Na", "quadrupole_coupling_size_MHz": 2.05, "highest_NQR_line_MHz": 1.17}, "Na3": {"Vzz_1e21_V_per_m2": -1.45, "asymmetry": 0.2, "isotope": "23Na", "quadrupole_coupling_size_MHz": 3.64, "highest_NQR_line_MHz": 1.83}, "B1": {"Vzz_1e21_V_per_m2": 2.56, "asymmetry": 0.06, "Vzz_axis": "at 89° to its shortest bond (to O)", "isotope": "11B", "quadrupole_coupling_size_MHz": 2.51, "highest_NQR_line_MHz": 1.26}, "B2": {"Vzz_1e21_V_per_m2": 0.51, "asymmetry": 0.67, "Vzz_axis": "at 89° to its shortest bond (to O)", "isotope": "11B", "quadrupole_coupling_size_MHz": 0.498, "highest_NQR_line_MHz": 0.267}, "B3": {"Vzz_1e21_V_per_m2": -0.35, "asymmetry": 0.67, "Vzz_axis": "at 15° to its shortest bond (to O)", "isotope": "11B", "quadrupole_coupling_size_MHz": 0.341, "highest_NQR_line_MHz": 0.183}, "B4": {"Vzz_1e21_V_per_m2": 2.54, "asymmetry": 0.3, "Vzz_axis": "at 89° to its shortest bond (to O)", "isotope": "11B", "quadrupole_coupling_size_MHz": 2.49, "highest_NQR_line_MHz": 1.26}, "B5": {"Vzz_1e21_V_per_m2": 2.81, "asymmetry": 0.24, "Vzz_axis": "at 89° to its shortest bond (to O)", "isotope": "11B", "quadrupole_coupling_size_MHz": 2.75, "highest_NQR_line_MHz": 1.39}, "O1": {"Vzz_1e21_V_per_m2": 7.96, "asymmetry": 0.18, "isotope": "17O", "quadrupole_coupling_size_MHz": 4.93, "highest_NQR_line_MHz": 1.47}, "O2": {"Vzz_1e21_V_per_m2": 8.13, "asymmetry": 0.44, "isotope": "17O", "quadrupole_coupling_size_MHz": 5.03, "highest_NQR_line_MHz": 1.46}, "O3": {"Vzz_1e21_V_per_m2": 8.2, "asymmetry": 0.16, "isotope": "17O", "quadrupole_coupling_size_MHz": 5.08, "highest_NQR_line_MHz": 1.52}, "O4": {"Vzz_1e21_V_per_m2": 8.26, "asymmetry": 0.49, "isotope": "17O", "quadrupole_coupling_size_MHz": 5.11, "highest_NQR_line_MHz": 1.47}, "O5": {"Vzz_1e21_V_per_m2": 9.7, "asymmetry": 0.77, "isotope": "17O", "quadrupole_coupling_size_MHz": 6.01, "highest_NQR_line_MHz": 1.65}, "O6": {"Vzz_1e21_V_per_m2": 7.83, "asymmetry": 0.76, "isotope": "17O", "quadrupole_coupling_size_MHz": 4.85, "highest_NQR_line_MHz": 1.34}, "O7": {"Vzz_1e21_V_per_m2": 8.43, "asymmetry": 0.66, "isotope": "17O", "quadrupole_coupling_size_MHz": 5.22, "highest_NQR_line_MHz": 1.46}, "O8": {"Vzz_1e21_V_per_m2": 7.89, "asymmetry": 0.68, "isotope": "17O", "quadrupole_coupling_size_MHz": 4.88, "highest_NQR_line_MHz": 1.36}, "S": {"Vzz_1e21_V_per_m2": 9.6, "asymmetry": 0.76, "isotope": "33S", "quadrupole_coupling_size_MHz": 16.1, "highest_NQR_line_MHz": 8.79}}}, "structure": {"cell": {"a": 11.411, "b": 6.258, "c": 10.939, "beta": 93.94}, "sites": [["Na", "4e", 0.02, 0.2191, 0.3896], ["Na", "4e", 0.2134, 0.0778, 0.1458], ["Na", "4e", 0.4744, 0.1941, 0.1969], ["B", "4e", 0.1404, 0.6171, 0.3171], ["B", "4e", 0.2993, 0.5956, 0.1733], ["B", "4e", 0.3132, 0.1154, 0.8731], ["B", "4e", 0.3253, 0.0097, 0.4554], ["B", "4e", 0.38, 0.6575, 0.5226], ["O", "4e", 0.1868, 0.6808, 0.2104], ["O", "4e", 0.1906, 0.0473, 0.8856], ["O", "4e", 0.2788, 0.0454, 0.5642], ["O", "4e", 0.3212, 0.1507, 0.3605], ["O", "4e", 0.3636, 0.0239, 0.7678], ["O", "4e", 0.3694, 0.7107, 0.6419], ["O", "4e", 0.3799, 0.0528, 0.9905], ["O", "4e", 0.3812, 0.6838, 0.9344], ["S", "4e", 0.0105, 0.7462, 0.8657]], "relaxed_in": "r²SCAN", "starting_structure": "a measured one from the Crystallography Open Database"}, "ground_state": {"method": "r²SCAN", "program": "dft", "energy_above_hull_meV_per_atom": 3, "magnetic_order": "none"}, "notes_on_the_results": {"notes": ["By Löwdin's projections, B1's p orbital along the axis of Vzz holds 0.56 electrons, and the two across it 0.69 each on average; B4's p orbital along the axis of Vzz holds 0.52 electrons, and the two across it 0.61 each on average; B5's p orbital along the axis of Vzz holds 0.50 electrons, and the two across it 0.63 each on average. These counts move charge from anions to cations, so they compare only between sites with like neighbours, and to about 0.03 electron. In our tests an imbalance of under 0.2 electron followed the gradient poorly.", "Where the asymmetry is near 1, Vzz's sign and axis say little."]}, "run_times": {"this_property": ["r²SCAN single point with electric field gradients (68 atoms, 54 k-points): 23 s on 16 vCPUs (AMD EPYC).", "r²SCAN single point (68 atoms, 54 k-points): 49 s on 16 vCPUs (AMD EPYC).", "Together these used 19 vCPU-minutes."]}}